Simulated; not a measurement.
{"formula": "Ga2S3", "space_group": "Imm2", "property": "surface energy and band edges", "of": {"face": "(0 1 0)", "termination": "GaS, with S at 1.81 Å beneath it as cut"}, "method": {"name": "r²SCAN on a slab, with HSE06 for the band edges that are marked so", "program": "dft", "known_error": "In our tests on ten faces, ionisation energies were on average 0.4 eV off in HSE06 and 0.8 in r²SCAN, and up to 1.1 and 1.7 too low (MgO), and seven faces' affinities 0.3 and 0.4 eV off on average, and up to 0.9 and 1.2; the surface energy is untested."}, "notes": ["The band edges are the crystal's own, and leave out the face's states in the gap.", "The cut breaks 10.1 Ga–S (2.32 Å) bonds per nm², for the two new faces together.", "The slab is bare and stoichiometric. A learned potential (PET-OMat) chose its cut and starting positions, from which r²SCAN relaxed it, with its middle held. A reconstruction may have been missed.", "The remaining notes are on the crystal's structure and ground state.", "The gap in r²SCAN is typically 20 to 30% too narrow, by our tests."], "structure": {"cell": {"a": 3.677, "b": 11.135, "c": 5.365}, "sites": [["Ga", "4d", 0, 0.1593, 0], ["S", "2a", 0, 0, 0.2434], ["S", "4d", 0, 0.3338, 0.2358]], "relaxed_in": "r²SCAN", "starting_structure": "a calculated one from the Alexandria database", "slab": {"atoms": 20, "thickness_A": 22.3, "surface_cell": {"a": 3.68, "b": 5.37, "gamma": 90.0}}}, "values": {"surface_energy_J_per_m2": 0.56, "ionisation_energy_eV": 6.32, "electron_affinity_eV": 4.37, "ionisation_energy_hse06_eV": 6.8, "electron_affinity_hse06_eV": 4.22, "gap_at_face_eV": 1.85, "filled_surface_states_above_valence_top_eV": 0.1, "tensile_surface_stress_averaged_over_directions_N_per_m": 0.8, "outer_atoms_move_out_from_slab_middle_A": {"Ga": -0.21, "S": 0.62}}, "ground_state": {"method": "r²SCAN", "program": "dft", "energy_above_hull_meV_per_atom": 0, "magnetic_order": "none"}, "run_times": {"this_property": ["The learned potential PET-OMat, first guess at the structure, which DFT may not use (5 atoms): 14 s on 4 vCPUs (Intel Xeon).", "The learned potential PET-OMat, screening and relaxations of candidate slabs, 3 runs (at most 128 atoms): from 29 s (1 face) to 4.8 min (14 faces) on 16 vCPUs, summing to 5.8 min.", "r²SCAN relaxation in a fixed cell, 5 runs (cell with vacuum): from 21 s (20 atoms, 15 k-points, 3 steps) to 3.0 min (45 atoms, 6 k-points, 5 steps) on 16 vCPUs, summing to 6.3 min.", "r²SCAN relaxation in a fixed cell (15 atoms, 15 k-points, cell with vacuum, 3 steps): 42 s on 4 vCPUs (Intel Xeon).", "r²SCAN single point, 11 runs: from 6 s (5 atoms, 112 k-points) to 1.9 min (45 atoms, 8 k-points, cell with vacuum) on 4 vCPUs, summing to 6.3 min.", "r²SCAN single point (35 atoms, 16 k-points, cell with vacuum): 35 s on 16 vCPUs (AMD EPYC).", "r²SCAN single point with band energies, 3 runs (cell with vacuum): from 17 s (20 atoms, 24 k-points, bands at 33 k-points) to 3.1 min (45 atoms, 8 k-points, bands at 18 k-points) on 16 vCPUs (AMD EPYC), summing to 4.2 min.", "r²SCAN single point with band energies (5 atoms, 72 k-points, bands at 1 k-point): 4 s on 4 vCPUs (Intel Xeon).", "HSE06 single point with band energies (5 atoms, 72 k-points, bands at 2 k-points): 24 s on 16 vCPUs (AMD EPYC).", "HSE06 single point, 3 runs (cell with vacuum): from 76 s (15 atoms, 12 k-points) to 8.1 min (30 atoms, 6 k-points) on 16 vCPUs, summing to 17 min.", "Together these used 9.6 vCPU-hours.", "These runs were for 3 cuts of its faces together."]}}